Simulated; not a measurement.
{"formula": "Y2Ir3AuSi4", "space_group": "P-4m2", "property": "band gap", "method": {"name": "HSE06, without phonons or spin–orbit coupling", "program": "dft", "known_error": "In our tests HSE06 closed several narrow gaps, of up to 0.3 eV, and an optical one of 0.75 eV. A zero can also be false where the real crystal has a lower symmetry."}, "values": {"band_gap_eV": 0.0, "band_gap_with_spin_orbit_eV": null}, "structure": {"cell": {"a": 4.137, "c": 9.954}, "sites": [["Y", "2g", 0, 0.5, 0.2605], ["Ir", "1a", 0, 0, 0], ["Ir", "2g", 0, 0.5, 0.6244], ["Au", "1b", 0.5, 0.5, 0], ["Si", "1c", 0.5, 0.5, 0.5], ["Si", "1d", 0, 0, 0.5], ["Si", "2g", 0, 0.5, 0.8584]], "relaxed_in": "r²SCAN", "starting_structure": "a calculated one from the Alexandria database"}, "ground_state": {"method": "r²SCAN", "program": "dft", "energy_above_hull_meV_per_atom": 82, "band_gap_eV": 0.0, "band_gap_with_spin_orbit_eV": 0.0, "magnetic_order": "none"}, "notes_on_the_results": {"notes": ["HSE06 with spin–orbit coupling wasn't run, since so plain a metal would have no gap with it either."]}, "run_times": {"this_property": ["HSE06 single point with band energies (10 atoms, 147 k-points, bands at 7 k-points): 63 s on 16 vCPUs (Intel Xeon)."]}}